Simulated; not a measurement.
{"title": "Ligand swap with a co-reactant, on α-cristobalite SiO₂(101) with 4.9 single silanols per nm²: first Ge(OMe)₄ binds at O–H and loses OMe as MeOH; and in this step Se(SiMe₃)₂ binds to the grafted group, whose OMe leaves with one SiMe₃", "sort": "ligand swap with a co-reactant", "process": "Steps of this sort occur in a co-reactant's half-cycle of atomic layer deposition. These molecules and this surface are one of many combinations that were calculated for comparison, and need not be a working process.", "equation": "O–Ge(OMe)₃* + Se(SiMe₃)₂ → O–Ge(OMe)₂(Se(SiMe₃))* + SiMe₃(OMe)", "notation": "A star marks what is bound to the surface. The atoms before a grafted atom count the surface's hydrogens that its ligands have taken, and it may be bonded to more. OMe is methoxo and SiMe₃ is trimethylsilyl.", "surface": "α-cristobalite SiO₂(101) with 4.9 single silanols per nm², carrying the product of O–H* + Ge(OMe)₄ → O–Ge(OMe)₃* + MeOH. Its Ge atom is bonded to one O of the face's own", "molecules": ["Ge(OMe)₄, tetramethoxygermane", "Se(SiMe₃)₂, bis(trimethylsilyl)selenium"], "series": [{"series": "on α-cristobalite SiO₂(101) with 4.9 single silanols per nm²: first GeL₄ binds at O–H and loses L as HL; and in this step Se(SiMe₃)₂ binds to the grafted group, whose L leaves with one SiMe₃", "what_changes": "the ligand L", "here": "OMe"}, {"series": "on α-cristobalite SiO₂(101) with 4.9 single silanols per nm²: first Ge(OMe)₄ binds at O–H and loses OMe as MeOH; and in this step a molecule binds to the grafted group, whose OMe leaves with one SiMe₃", "what_changes": "the molecule", "here": "Se(SiMe₃)₂"}], "method": {"slab": "The slab was cut from the bulk crystal, with two sheets of tetrahedra. Its lowest layers are held at the bulk's places, and their cut bonds are capped with H. Its top was annealed with the learned potential PET-MAD-S 1.6, and r²SCAN+rVV10 then chose among several forms. The cell has r²SCAN+rVV10's own lattice constants. For this record DFT relaxed all but the 40 held atoms of the slab's 127 (GeSi₃₂C₃H₂₄O₆₇), in a periodic cell of 12.86 by 12.86 Å at 99° (1.63 nm²) that is 30 Å high. Any DFT that went into making the slab beforehand, as for its lattice constants, was done in our DFT code, another plane-wave PAW code.", "dft": "Plane-wave PAW DFT in VASP 6.6.1, with a cutoff of 500 eV, the Γ point alone, Gaussian smearing of 0.01 eV and a dipole correction. Each gas is one molecule in a box, at the same cutoff. The PAW datasets are VASP's C_GW_new, Ge_d, H_GW, O_GW_new, Se_GW and Si, whose projectors are applied in real space on slabs. Structures were converged on r²SCAN+rVV10's own forces, to 0.03 eV/Å unless a doubt says otherwise, by our optimiser, in which a learned potential only chooses the next point. Each energy is then a single point from a fresh start, with its total moment held at a whole number. Where a closed shell on a slab had orbitals that polarise easily, or a narrow gap, a start with opposed moments was tried too, and a triplet if that won, if the gap was narrow or, in r²SCAN+rVV10, if one atom had filled and empty levels close together. A molecule with a small gap was tried at other total moments. Other methods began from r²SCAN+rVV10's moments, and on a slab kept an open shell's total. The lowest state is given, and that search can miss a lower one. The values in HSE06-D3(BJ), rev-vdW-DF2 and RPBE are such single points on r²SCAN+rVV10's structures, and not those methods' own minima or saddles. RPBE has no dispersion term, so can put a state that dispersion binds, as it does a large adsorbed molecule, far too high. Short launches in RPBE start each run, seed its spins, and print the charges of r²SCAN+rVV10's orbitals, which they then hold still. Their energies and forces, of which VASP can warn, aren't used.", "search": "Paths were searched with the potential PET-MAD (PET-MAD-S 1.6, learned from r²SCAN without spin), with D3(BJ) added. From 3 choices of reacting atoms it relaxed 224 poses with the bonds half made, tried to climb from 36 of them to saddles, and drove the bonds from 20 other starts, and found 18 paths, repeats included. A second learned potential made 171 further searches for saddles and relaxed 200 poses of the adsorbed gas. The path that is given began as the second potential's proposal. 4 of the lowest paths were then tried in DFT. The record gives one that runs downhill from the gas if there is one, and otherwise the lowest, preferring those without side reactions. Each saddle has a negative curvature in DFT, and was followed down on both sides. A lower path, or another reaction altogether, may exist. Any barrier between the gas and the path's start wasn't searched for in DFT.", "clusters": "A value “on a cluster” is the slab's in HSE06-D3(BJ), plus the named method's less HSE06-D3(BJ)'s on C7H24GeO4SeSi2, which is cut from each structure around the reacting atoms, with H on its 3 cut bonds. A gas is its own cluster. Those runs are PySCF's, all-electron and scalar-relativistic (X2C), with density fitting and no counterpoise correction. The functionals are in x2c-TZVPPall with added diffuse functions, and the VV10 and rVV10 terms are evaluated on densities that were converged without them. Whatever the cluster leaves out, such as most of a molecule's binding by dispersion, stays the hybrid's. As a test of the cut, the change from r²SCAN+rVV10 to HSE06-D3(BJ) in the barrier differs by 0.04 eV between cluster and slab, or 5% of that value. In six other cases, ωB97M-V's values on a cluster lay a mean 0.07 eV (6%) from its values on the whole slab in our DFT code, mostly binding more, and 0.19 eV (25%) for one adsorption.", "zero_point_terms": "They are harmonic, from the vibrations of 12 atoms at and around the reacting bonds, with all the others held. Each is for r²SCAN+rVV10's own states, and needn't suit a method whose value is between others. None is given for a value whose free molecule isn't wholly among those atoms. DFT's are from central differences of 0.03 Å, which soften the turning of an X–H, so that a free H₂'s or HF's reads up to about 200i cm⁻¹. "}, "known_errors": ["This sort of step hasn't been checked against measurements. Where 17 of our saddles' energies from the gas were set against experiments, mostly for small molecules on silicon and metals, r²SCAN+rVV10 was off by 0.38 eV on average (70% of their mean size), and too low in 16. On the same structures the error was 0.30 eV (55%) in rev-vdW-DF2, 0.28 eV (51%) in RPBE. These checks, and any counts of repeated searches, are from calculations in our DFT code, another code. On our DFT code's structures for 81 cases, VASP's barriers and energies differed from that code's by a mean 0.016 eV in r²SCAN+rVV10 (1.4% of their mean size), by 0.009 eV or less in HSE06-D3(BJ) and RPBE (under 1%), and by 0.031 eV in rev-vdW-DF2 (3%). In the 38 quickest of 64 cases that were repeated whole, r²SCAN+rVV10's values differed by a median 0.013 eV (1%). But three of those searches ended with another path or site, and had values up to fourfold, or 1.5 eV, apart.", "In 97 random steps of this kind, searched with one potential, a second search with twice the tries found a path more than 0.1 eV lower, or one with no barrier, in 16, where barriers averaged 0.9 eV. Three slower ones hadn't ended, and neither search can find a mechanism that wasn't among its routes.", "In our DFT code, a finer k-mesh moved barriers and reaction energies by under 0.01 eV on average (under 1%), and by 0.17 eV at most.", "Energies are electronic ones, extrapolated to no smearing, with no zero-point, thermal or entropy terms and no spin–orbit coupling. They hold for this slab and coverage, and the slab's size wasn't varied for this case."], "reacting_bonds": {"site_and_mechanism": "through a ring of four atoms", "bonds_to_form": ["Ge112–Se128", "Si130–O119"], "bonds_to_break": ["Se128–Si130"], "bonds_free_to_break_or_stay": ["Ge112–O119"]}, "outcome": "One saddle was found on the path.", "values": [{"quantity": "barrier", "definition": "The energy of the saddle less that of the adsorbed complex. The path itself starts 0.22 eV above the latter, and no barrier between those two was calculated.", "eV": {"r²SCAN+rVV10": 0.77, "HSE06-D3(BJ)": 0.95, "rev-vdW-DF2": 0.72, "RPBE": 1.48, "ωB97M-V on a cluster": 0.94}}, {"quantity": "saddle's energy from the gas", "definition": "The energy of the saddle less that of the reactants apart. It's negative where the saddle lies below the gas's level.", "eV": {"r²SCAN+rVV10": 0.11, "HSE06-D3(BJ)": 0.18, "rev-vdW-DF2": 0.09, "RPBE": 1.86, "ωB97M-V on a cluster": 0.2}, "agreement": "The slab's 3 methods with dispersion agree on the sign, and span 0.09 eV, or 82% of r²SCAN+rVV10's value. RPBE, without dispersion, has the same sign as r²SCAN+rVV10."}, {"quantity": "reverse barrier", "definition": "The energy of the saddle less that of the path's end.", "eV": {"r²SCAN+rVV10": 1.59, "HSE06-D3(BJ)": 1.69, "rev-vdW-DF2": 1.51, "RPBE": 2.0, "ωB97M-V on a cluster": 1.72}}, {"quantity": "largest rise", "definition": "Each method's own largest rise from one state to a later one, between the reactants and the products, among the states that it calculated. In r²SCAN+rVV10 it's from the adsorbed complex to the saddle.", "eV": {"r²SCAN+rVV10": 0.77, "HSE06-D3(BJ)": 0.95, "rev-vdW-DF2": 0.72, "RPBE": 1.86, "ωB97M-V on a cluster": 0.94}}, {"quantity": "adsorption energy", "definition": "The energy of the adsorbed complex less that of the reactants apart. It's negative where the gas binds, before it reacts. Only places near the reacting sites were searched.", "eV": {"r²SCAN+rVV10": -0.66, "HSE06-D3(BJ)": -0.76, "rev-vdW-DF2": -0.63, "RPBE": 0.38, "ωB97M-V on a cluster": -0.74}, "agreement": "The slab's 3 methods with dispersion agree on the sign, and span 0.13 eV, or 20% of r²SCAN+rVV10's value. RPBE, without dispersion, has the opposite sign to r²SCAN+rVV10."}, {"quantity": "reaction energy", "definition": "The energy of the products apart less that of the reactants apart. It's negative where the step releases energy. The surface after was relaxed from this path's end, and may not be in its lowest form.", "eV": {"r²SCAN+rVV10": -0.97, "HSE06-D3(BJ)": -0.97, "rev-vdW-DF2": -0.94, "RPBE": -0.47, "ωB97M-V on a cluster": -1.0}, "agreement": "The slab's 3 methods with dispersion agree on the sign, and span 0.03 eV, or 3% of r²SCAN+rVV10's value. RPBE, without dispersion, has the same sign as r²SCAN+rVV10."}, {"quantity": "reaction energy to the lowest product found", "definition": "The same equation's energy, to the lowest product of a separate search over sites and conformers, which a learned potential proposed and DFT relaxed. No path to that product was calculated. This case's series take this value. Its route or site, before it relaxed: through a ring of four atoms. In it Ge112 is bonded to O105, O114, O124 and Se128; Se128 is bonded to Ge112 and Si143.", "eV": {"r²SCAN+rVV10": -1.05, "HSE06-D3(BJ)": -1.06, "rev-vdW-DF2": -1.03, "RPBE": -0.5}, "agreement": "The slab's 3 methods with dispersion agree on the sign, and span 0.03 eV, or 3% of r²SCAN+rVV10's value. RPBE, without dispersion, has the same sign as r²SCAN+rVV10."}, {"quantity": "reaction energy before anything leaves", "definition": "The energy of the path's end less that of the reactants apart.", "eV": {"r²SCAN+rVV10": -1.48, "HSE06-D3(BJ)": -1.51, "rev-vdW-DF2": -1.41, "RPBE": -0.15, "ωB97M-V on a cluster": -1.52}, "agreement": "The slab's 3 methods with dispersion agree on the sign, and span 0.10 eV, or 7% of r²SCAN+rVV10's value. RPBE, without dispersion, has the same sign as r²SCAN+rVV10."}, {"quantity": "desorption energy of what leaves", "definition": "The energy of the products apart less that of the path's end. It includes the surface's relaxation afterwards, and no barrier to it was searched for.", "eV": {"r²SCAN+rVV10": 0.51, "HSE06-D3(BJ)": 0.54, "rev-vdW-DF2": 0.47, "RPBE": -0.32, "ωB97M-V on a cluster": 0.53}, "agreement": "The slab's 3 methods with dispersion agree on the sign, and span 0.07 eV, or 14% of r²SCAN+rVV10's value. RPBE, without dispersion, has the opposite sign to r²SCAN+rVV10."}], "notes": ["No rate is given, since the barrier or the vibrations that were calculated don't support one.", "HSE06-D3(BJ)'s exact exchange is on VASP's coarser grid (PRECFOCK = Fast). "], "states": {"about": "All of these are r²SCAN+rVV10's, unless a key names another method. An atom's number is its place in the cell, and a bonded neighbour is any atom within about 1.3 times the sum of the covalent radii, which at a saddle can be a mere contact. Energies count from the surface before the step, with any arriving gas far away. An imaginary wavenumber is from DFT's curvature along a direction that the optimiser's model gave, so its size is roughly a lower limit. A slab's gap and edges are those of the whole thin slab at its k-points, surface states and underside included, so they aren't the material's own. Where a molecule has no bound empty level, its LUMO is a state of its box. The dipole is the whole cell's, and is positive where its positive end is on top. Bader's charges are from VASP's smooth valence density, in basins that critic2 found, and in tests lay up to 0.23 e from those of our DFT code (about 6% of Si's, and 10% of H's). ", "in_order": [{"state": "the surface before the step", "is": "a minimum", "lengths_Å": {"Ge112–O119": 1.75}, "bonded_neighbours_Å": {"Ge112": "O119 1.75, O105 1.75, O114 1.76, O124 1.76", "O119": "C118 1.44, Ge112 1.75"}, "bader_charges_e": {"Ge112": 2.46, "O119": -1.17}, "gap_eV": {"r²SCAN+rVV10": 5.94, "HSE06-D3(BJ)": 7.11}, "band_edges_from_the_vacuum_eV": {"r²SCAN+rVV10": {"highest_filled": -7.39, "lowest_empty": -1.45}, "HSE06-D3(BJ)": {"highest_filled": -8.29, "lowest_empty": -1.18}}, "dipole_e_Å": 0.25}, {"state": "the arriving gas", "is": "a molecule of Si₂C₆H₁₈Se", "lengths_Å": {"Se128–Si130": 2.29}, "bonded_neighbours_Å": {"Se128": "Si143 2.29, Si130 2.29", "Si130": "C132 1.87, C131 1.87, C129 1.87, Se128 2.29"}, "bader_charges_e": {"Se128": -1.24, "Si130": 2.66}, "homo_lumo_gap_eV": {"r²SCAN+rVV10": 5.25, "HSE06-D3(BJ)": 5.39}}, {"state": "the adsorbed complex", "is": "a minimum off the path, the lowest that was found with the gas whole, which may lie at another site", "energy_eV": -0.66, "lengths_Å": {"Se128–Si130": 2.3, "Se128–H116": 2.97, "H137–O87": 2.49}, "bonded_neighbours_Å": {"O87": "Si83 1.62, Si63 1.62", "H116": "C113 1.09", "Se128": "Si143 2.29, Si130 2.30", "Si130": "C132 1.87, C131 1.87, C129 1.87, Se128 2.30", "H137": "C131 1.09"}, "bader_charges_e": {"O87": -1.62, "H116": 0.1, "Se128": -1.24, "Si130": 2.66, "H137": -0.02, "sum over the atoms from the gas": 0.03}, "gap_eV": {"r²SCAN+rVV10": 3.96, "HSE06-D3(BJ)": 4.7}, "dipole_e_Å": -0.03}, {"state": "the path's start", "is": "a minimum", "energy_eV": -0.44, "lengths_Å": {"Ge112–Se128": 5.05, "Si130–O119": 4.82, "Se128–Si130": 2.29, "Ge112–O119": 1.74}}, {"state": "the saddle", "is": "a saddle", "energy_eV": 0.11, "lengths_Å": {"Ge112–Se128": 2.48, "Si130–O119": 2.02, "Se128–Si130": 2.51, "Ge112–O119": 1.93}, "angles_deg": {"Si130–Se128–Ge112": 88, "O119–Ge112–Se128": 76, "Se128–Si130–O119": 74, "Ge112–O119–Si130": 122}, "bonded_neighbours_Å": {"Ge112": "O105 1.77, O114 1.81, O124 1.84, O119 1.93, Se128 2.48", "O119": "C118 1.44, Ge112 1.93, Si130 2.02", "Se128": "Si143 2.37, Si130 2.51, Ge112 2.48", "Si130": "C131 1.88, C132 1.88, C129 1.91, O119 2.02, Se128 2.51"}, "bader_charges_e": {"Ge112": 2.23, "O119": -1.27, "Se128": -0.93, "Si130": 2.71}, "gap_eV": {"r²SCAN+rVV10": 4.36, "HSE06-D3(BJ)": 5.25}, "dipole_e_Å": 0.54}, {"state": "the path's end", "is": "a minimum", "energy_eV": -1.48, "lengths_Å": {"Ge112–Se128": 2.3, "Si130–O119": 1.65, "Se128–Si130": 6.2, "Ge112–O119": 4.96}, "bonded_neighbours_Å": {"Ge112": "O105 1.76, O114 1.77, O124 1.79, Se128 2.30", "O119": "C118 1.42, Si130 1.65", "Se128": "Ge112 2.30, Si143 2.35", "Si130": "O119 1.65, C129 1.86, C131 1.87, C132 1.87"}, "bader_charges_e": {"Ge112": 2.05, "O119": -1.39, "Se128": -0.82, "Si130": 2.9}, "gap_eV": {"r²SCAN+rVV10": 4.56, "HSE06-D3(BJ)": 5.52}, "dipole_e_Å": 0.34}, {"state": "the surface after the step", "is": "a minimum", "lengths_Å": {"Ge112–Se128": 2.3}, "bonded_neighbours_Å": {"Ge112": "O105 1.76, O114 1.77, O124 1.79, Se128 2.30", "Se128": "Ge112 2.30, Si143 2.35"}, "bader_charges_e": {"Ge112": 2.05, "Se128": -0.82}, "gap_eV": {"r²SCAN+rVV10": 4.7, "HSE06-D3(BJ)": 5.52}, "band_edges_from_the_vacuum_eV": {"r²SCAN+rVV10": {"highest_filled": -6.31, "lowest_empty": -1.61}, "HSE06-D3(BJ)": {"highest_filled": -6.81, "lowest_empty": -1.29}}, "dipole_e_Å": 0.43}, {"state": "the leaving gas", "is": "a molecule of SiC₄H₁₂O", "lengths_Å": {"Si130–O119": 1.65}, "bonded_neighbours_Å": {"O119": "C118 1.41, Si130 1.65", "Si130": "O119 1.65, C131 1.86, C132 1.87, C129 1.87"}, "bader_charges_e": {"O119": -1.39, "Si130": 2.91}, "homo_lumo_gap_eV": {"r²SCAN+rVV10": 6.23, "HSE06-D3(BJ)": 6.69}}]}, "structures": {"about": "Positions in Å of the reacting groups and the atoms that hold them, with the vacuum along +z. The slab is periodic in its plane, so two bonded atoms may be printed a cell apart. The minima and saddles are r²SCAN+rVV10's.", "the path's start": "O105 4.87 11.66 14.24; Ge112 4.00 12.17 15.66; O114 2.69 11.00 15.89; C118 5.65 10.95 17.42; O119 5.04 12.20 17.05; H120 4.89 10.22 17.72; H121 6.30 11.17 18.26; H122 6.25 10.54 16.60; O124 3.26 13.76 15.50; Se128 7.60 13.95 18.72; C129 10.14 13.45 20.97; Si130 8.72 12.56 20.15; C131 9.34 11.00 19.31; C132 7.45 12.10 21.44; H133 10.87 13.81 20.24; H134 9.78 14.31 21.53; H135 10.67 12.78 21.66; H136 9.79 10.35 20.06; H137 10.11 11.21 18.55; H138 8.54 10.45 18.83; H139 7.01 12.99 21.89; H140 7.91 11.50 22.24; H141 6.63 11.51 21.01; C142 8.58 12.31 15.83; Si143 8.87 13.88 16.80; C144 8.24 15.34 15.83; C145 10.68 14.08 17.23; H146 7.54 12.27 15.48; H147 8.78 11.41 16.41; H148 9.23 12.30 14.95; H149 7.16 15.27 15.67; H150 8.44 16.28 16.35; H151 8.73 15.37 14.85; H152 11.04 13.28 17.88; H153 11.28 14.06 16.32; H154 10.85 15.04 17.74", "the saddle": "O105 4.89 11.78 14.31; Ge112 4.19 12.40 15.81; O114 2.46 11.90 15.76; C118 3.93 9.58 16.41; O119 4.58 10.79 16.81; H120 2.88 9.57 16.72; H121 4.45 8.73 16.87; H122 3.99 9.47 15.32; O124 3.60 14.10 15.40; Se128 5.80 13.13 17.55; C129 6.64 11.45 20.03; Si130 5.64 10.82 18.53; C131 6.79 9.48 17.89; C132 4.07 10.35 19.45; H133 7.60 11.89 19.77; H134 6.08 12.20 20.60; H135 6.83 10.60 20.70; H136 6.71 8.61 18.56; H137 7.83 9.82 17.97; H138 6.62 9.14 16.87; H139 3.54 11.27 19.73; H140 4.35 9.86 20.40; H141 3.37 9.71 18.92; C142 8.19 11.79 15.32; Si143 7.92 13.20 16.49; C144 7.96 14.87 15.68; C145 9.16 13.13 17.88; H146 7.52 11.83 14.46; H147 8.08 10.82 15.80; H148 9.22 11.86 14.95; H149 7.23 14.95 14.88; H150 7.78 15.67 16.40; H151 8.96 15.00 15.24; H152 9.26 12.13 18.30; H153 10.13 13.42 17.47; H154 8.92 13.83 18.69", "the path's end": "O105 4.94 11.65 14.23; Ge112 4.15 12.06 15.75; O114 2.91 10.80 15.86; C118 2.64 7.02 15.52; O119 3.49 7.22 16.63; H120 1.65 6.66 15.84; H121 3.05 6.30 14.80; H122 2.51 7.97 15.00; O124 3.18 13.55 15.50; Se128 5.57 12.15 17.55; C129 5.16 6.74 18.80; Si130 4.51 6.05 17.20; C131 5.91 5.73 16.01; C132 3.55 4.47 17.47; H133 5.65 7.71 18.62; H134 4.36 6.90 19.52; H135 5.90 6.07 19.26; H136 6.58 4.95 16.40; H137 6.52 6.63 15.86; H138 5.56 5.40 15.03; H139 2.71 4.63 18.15; H140 4.19 3.69 17.90; H141 3.15 4.07 16.53; C142 8.22 11.59 15.38; Si143 7.59 12.85 16.59; C144 7.45 14.53 15.81; C145 8.66 12.92 18.11; H146 7.59 11.53 14.50; H147 8.28 10.59 15.83; H148 9.23 11.88 15.06; H149 6.75 14.54 14.97; H150 7.13 15.29 16.53; H151 8.44 14.81 15.43; H152 8.75 11.94 18.59; H153 9.67 13.24 17.83; H154 8.28 13.63 18.85"}, "run_times": ["search for the lowest product with the learned potential PET-MAD and D3(BJ), 2 runs (133 to 154 atoms): 576 to 866 s each on 16 vCPUs (AMD EPYC).", "first guesses at the step's saddles with the learned potential PET-MAD and D3(BJ), 2 runs (133 to 154 atoms): 660 to 856 s each on 16 vCPUs (AMD EPYC).", "relaxations with a learned potential, and not DFT, 3 runs (127 to 154 atoms): 23 to 61 s each on one shared H100.", "checks of the proposed structures with the learned potential PET-MAD and D3(BJ), 3 runs (133 to 154 atoms): 53 to 244 s each on 8 vCPUs (Intel Xeon).", "search for the step's paths with the learned potential PET-MAD and D3(BJ) (154 atoms): 5,980 s on 16 vCPUs (AMD EPYC).", "searches for saddles and their ends with a learned potential, and not DFT, 3 runs (154 atoms): 15 to 243 s each on one shared H100.", "single points of a molecule or a capped cluster in HSE06-D3(BJ), ωB97M-V, r²SCAN+rVV10, in a triple-zeta basis, in PySCF, 4 runs (12 to 27 atoms): 52 to 262 s each on 8 vCPUs (AMD EPYC, Intel Xeon).", "single points of a molecule or a capped cluster in HSE06-D3(BJ), ωB97M-V, r²SCAN+rVV10, in a triple-zeta basis, in PySCF, 3 runs (39 atoms): 438 to 850 s each on 16 vCPUs (AMD EPYC)."]}